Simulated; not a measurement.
{"formula": "Cs3PbCo2F9", "space_group": "P-3m1", "property": "orbital make-up of the electronic states", "method": {"name": "r²SCAN+U (U = 2.3 eV on Co), with Löwdin's projections of the states", "program": "our DFT code", "known_error": "In our tests on eleven compounds of Cr to Ni, VASP's U, which acts on other orbitals than our DFT code's, gave the d states 1 to 9 points more of the valence edge, in one made the lowest empty state another band's, and moved the d states' centre up by up to 0.4 eV and the anion's p down by up to 0.6 in the five where those were compared, while another choice of orbitals often changes a share by 10 to 60% of itself."}, "notes": ["Our DFT code projects the states on free atoms' orbitals, made orthogonal by Löwdin's method, and our own script averages over energy, so counts and shares are approximate.", "A shell's centre is the mean energy of the middle 80% of its filled states, over all its element's atoms, and its marks are the means around their 10% and 90% points. Its count includes its share of the bonds, so a formally empty shell has one too.", "What a shell has below the lowest energy that is counted, as in the 2s bands of N, O and F, is left out, so its count can be short.", "Energies are from the valence-band top, and states are counted down to −12 eV, or −17 for Cs 5p and Pb 6s. A shell may have gaps between its marks, so its centre is a mean and needn't be a level. Weight in a distant band can pull a mark far out, and the centre too.", "The U lowers the filled states of the shell that it acts on and raises the empty ones, so these figures depend on its size.", "The shares of the highest filled and the lowest empty state are means over any states that are degenerate with them. Those within 0.3 eV can differ, since a flatter band nearby can outweigh that state.", "The rest of the states lies in shells that aren't named, such as most elements' outer s, or in no orbital, as between the atoms. Most metals' empty p shells aren't projected on, so their neighbours' counts and shares take in part of that weight.", "The empty d shell of Cs isn't projected on, so the other atoms' shares take in part of that weight.", "These states are calculated without spin–orbit coupling, which would split Cs 5p and Pb 6p.", "The remaining notes are on the crystal's structure and ground state.", "In our tests on five chlorides and bromides, the gap in r²SCAN with a U was up to 1.5 eV too narrow. We have tested no fluoride, whose gap may be several eV too narrow.", "r²SCAN+U can choose the wrong magnetic order, or give one to a crystal that really has none."], "caution": "The crystal's structure or ground state is in some doubt; see the notes after the results.", "structure": {"cell": {"a": 6.223, "c": 7.673}, "sites": [["Cs", "1a", 0, 0, 0], ["Cs", "2d", "1/3", "2/3", 0.3269], ["Pb", "1b", 0, 0, 0.5], ["Co", "2d", "1/3", "2/3", 0.851], ["F", "3e", 0.5, 0, 0], ["F", "6i", 0.1808, 0.8192, 0.691]], "relaxed_in": "r²SCAN+U (U = 2.3 eV on Co)", "starting_structure": "a calculated one from the Alexandria database"}, "values": {"filled_shells": {"Cs 5p": {"electrons_per_atom": 5.9, "centre_eV": -6.28, "lower_mark_eV": -6.7, "upper_mark_eV": -4.4}, "Pb 6s": {"electrons_per_atom": 1.9, "centre_eV": -5.31, "lower_mark_eV": -7.6, "upper_mark_eV": -0.6}, "Pb 6p": {"electrons_per_atom": 0.7, "centre_eV": -4.56, "lower_mark_eV": -6.6, "upper_mark_eV": -2.0}, "Co 3d": {"electrons_per_atom": 7.1, "centre_eV": -2.14, "lower_mark_eV": -4.9, "upper_mark_eV": -0.1}, "F 2p": {"electrons_per_atom": 5.7, "centre_eV": -3.07, "lower_mark_eV": -5.0, "upper_mark_eV": -1.9}}, "shares_within_0.3_eV_of_the_valence_band_top_percent": {"Co 3d": 82, "F 2p": 16, "Pb 6s": 1, "the rest": 1}, "shares_within_0.3_eV_of_the_conduction_band_bottom_percent": {"Co 3d": 96, "F 2p": 3, "Pb 6p": 1, "the rest": 1}, "shares_of_the_highest_filled_state_percent": {"Co 3d": 74, "F 2p": 22, "Pb 6s": 4}, "shares_of_the_lowest_empty_state_percent": {"Co 3d": 95, "F 2p": 3, "Pb 6p": 1, "the rest": 1}}, "ground_state": {"method": "r²SCAN+U", "program": "our DFT code", "energy_above_hull_meV_per_atom": 10, "magnetic_order": "antiferromagnetic"}, "notes_on_the_results": {"notes": ["The highest energy at which Cs 5p holds most of the states is −5.79 eV, and the next band begins 0.40 eV above that.", "The remaining notes are on the crystal's structure and ground state.", "The electrons with a U may settle in several states, and this is the lowest that a search found in this cell."]}, "run_times": {"this_property": ["Our DFT code, r²SCAN+U single point with density of states (15 atoms, 100 k-points, 968-point k-mesh for the density of states, spin-polarised): 2.5 min on 16 vCPUs (Intel Xeon)."]}}